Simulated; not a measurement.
{"formula": "Ca2Mg(PO4)2·2H2O", "space_group": "P-1", "property": "point defect", "of": {"defect": "H vacancy", "site": ["H", "2i", 0.0803, 0.1698, 0.6831]}, "method": {"name": "DD-RSH-CAM supercell at one k-point, with the atoms held where r²SCAN left them after a search in PBEsol, and corrected for its size", "program": "VASP 6.6.1, with our DFT code for the band gap and the permittivities, and pydefect 0.10.1 for the correction"}, "notes": ["The remaining notes are on the crystal's structure and ground state.", "The gap in r²SCAN is typically 20 to 30% too narrow, by our tests."], "caution": "Some of these results are doubtful; see the notes after them.", "values": {"host_band_gap_eV": 9.91, "stable_charges": [1, 0, -1], "transition_levels": [{"charges": "+1/0", "above_valence_band_eV": 2.58, "below_conduction_band_eV": 7.33}, {"charges": "0/-1", "above_valence_band_eV": 3.49, "below_conduction_band_eV": 6.42}]}, "structure": {"cell": {"a": 5.438, "b": 5.718, "c": 6.779, "alpha": 107.44, "beta": 97.22, "gamma": 108.65}, "sites": [["Ca", "2i", 0.3479, 0.6987, 0.2391], ["Mg", "1a", 0, 0, 0], ["H", "2i", 0.0803, 0.1698, 0.6831], ["H", "2i", 0.1457, 0.1231, 0.3974], ["P", "2i", 0.3359, 0.6658, 0.7559], ["O", "2i", 0.0686, 0.9497, 0.2779], ["O", "2i", 0.1063, 0.666, 0.8719], ["O", "2i", 0.2799, 0.3769, 0.6144], ["O", "2i", 0.3655, 0.8425, 0.6244], ["O", "2i", 0.4038, 0.2543, 0.0713]], "relaxed_in": "r²SCAN", "starting_structure": "a measured one from the Crystallography Open Database"}, "ground_state": {"method": "r²SCAN", "program": "our DFT code", "energy_above_hull_meV_per_atom": 0, "magnetic_order": "none"}, "notes_on_the_results": {"notes": ["Charges from +1 to −1 were calculated, in a supercell of 95 atoms whose images lie 10.1 Å apart. There, at one mean-value k-point, away from Γ, VASP relaxed six defect structures with PBEsol, and then, with r²SCAN, the best at each charge that the defect held. A relaxation stops, often at its first step in the second functional, once it is predicted to gain under 4 meV more in the first or 8 meV in the second, and that gain is counted. One that runs out of steps may have up to 50 meV left. The size correction (after Kumagai and Oba) uses a static permittivity of 7.0 to 9.0 by axis. Of two sites it is on the one that is lowest at a charge of −1, by 0.18 eV in PBEsol. Its other charges were started only there, and on another site its levels may differ.", "VASP then ran DD-RSH-CAM on three of the defect's structures and on the perfect cell, with the atoms held. Those are the states that were stable in r²SCAN or might become so, and the hybrid hasn't tested any other charge. The valence-band top is the perfect cell's highest level, moved by r²SCAN's step from its k-point to the true top, and the gap of 9.9 eV is DD-RSH-CAM's by our DFT code. DD-RSH-CAM's share of exact exchange falls from 100% at short range to 37% at long range, which is the inverse of the crystal's electronic permittivity, and is half way between at 0.3 Å.", "As the Fermi level rises through the gap, the defect's charge goes from +1 to 0, then −1. (+1/0) lies 2.58 eV above the valence-band top and 7.33 eV below the conduction-band bottom. (0/−1) lies 3.49 eV above the valence-band top and 6.42 eV below the conduction-band bottom.", "Counting from the valence-band top, the study from r²SCAN's energies, in HSE06's gap of 7.5 eV, has (+1/0) at 0.89 eV; (0/−1) at 1.86 eV. That puts (+1/0) 6.58 eV and (0/−1) 5.61 eV below HSE06's conduction-band bottom.", "At a charge of −1, its nearest O (at first 1.00 Å away) moves about 0.05 Å inwards. At a charge of 0, with one unpaired electron and 82% of the atoms' spin on one O, its nearest O (at first 1.00 Å away) moves about 0.05 Å inwards. At a charge of +1, its nearest O (at first 1.00 Å away) moves about 0.45 Å inwards, and two O have formed a bond of 1.48 Å.", "At a charge of +1, DD-RSH-CAM leaves a force of 1.8 eV/Å, net of any in the perfect cell, on an atom, so that state might gain up to some tenths of an eV by relaxing.", "In the study in r²SCAN, the last hole at a charge of +1 is bound hardly more deeply, if at all, than one that traps itself in the perfect crystal, which gains 1.02 eV with its self-interaction avoided. So it may belong or pass to the host, and that charge may not be stable. In our tests on nine oxides of Zn, Cd or main-group metals, DD-RSH-CAM's gap was always wider than the measured one, by 0.7 eV on average. So this gap may be too wide, and levels may lie nearer one edge or both than is given."], "on_the_method": {"known_error": "This sort of defect wasn't checked systematically, but donors' levels deeper than 0.1 eV were 0.4 eV from measured ones on average, and anion vacancies' 0.2 eV."}}, "run_times": {"this_property": ["Our DFT code, r²SCAN DFPT permittivity and Born charges with their ground state (19 atoms, 60 k-points, further k-points of its own for the field's response): 14 s on 16 vCPUs (AMD EPYC).", "Our DFT code, RPA@r²SCAN dielectric matrix at one q-point with its ground state (19 atoms, 4 k-points, 771 empty bands, 150 eV screening cutoff): 24 s on 16 vCPUs (Intel Xeon).", "Our DFT code, DD-RSH-CAM single point (19 atoms, 36 k-points): 35 s on 16 vCPUs (Intel Xeon).", "Our DFT code, DD-RSH-CAM's screened stand-in single point with band energies (19 atoms, 36 k-points, bands at 1 k-point): 55 s on 16 vCPUs (Intel Xeon).", "Our DFT code, r²SCAN single point (19 atoms, 60 k-points): 15 s on 4 vCPUs (Intel Xeon).", "Our DFT code, HSE06 single point with band energies (19 atoms, 36 k-points, bands at 1 k-point): 45 s on 16 vCPUs (Intel Xeon).", "Our DFT code, r²SCAN single point with band energies (19 atoms, 120 k-points, bands at 4 k-points): 6 s on 16 vCPUs (Intel Xeon).", "Our DFT code, r²SCAN DFPT Γ-point phonons, permittivity and Born charges with their ground state (19 atoms, 60 k-points, further k-points of its own for the field's response): 32 s on 16 vCPUs (AMD EPYC).", "pydefect, finite-size charge corrections, 7 runs: 2 to 4 s each on 4 vCPUs, summing to 17 s.", "Its runs, timed or not, include those on the perfect crystal, and the semilocal search for the defect's structures."]}}